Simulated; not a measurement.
{"formula": "NdBr3", "space_group": "Cmcm", "property": "infrared spectrum", "method": {"name": "r²SCAN+rVV10, from the harmonic vibrations at Γ and the Born charges, with the response to a field in r²SCAN", "program": "our DFT code", "known_error": "In our tests of r²SCAN on 200 measured infrared and Raman lines of 41 crystals, half of the frequencies were within 1.6% and nine in ten within 7%, soft ones worst, but no intensity was compared with a measurement; none of those tests used our PAW files with 4f in the core."}, "notes": ["By symmetry, the optical modes are 4Ag + 3B1g + B2g + 4B3g, seen in Raman spectra alone; 3B1u + 3B2u + 2B3u, seen in infrared spectra alone; and Au, seen in neither.", "Only a few kinds of bond are examined in naming a mode's motion, so it may also stretch others.", "The lines are at their harmonic, transverse frequencies. Stability away from Γ wasn't calculated. Intensities are areas, averaged over directions and for a mole of the formula as it's written. A relative one has the largest as 100, and is null where symmetry forbids the line. Brackets give the direction of the field that is absorbed. Only the main shares of the kinetic energy are given.", "The remaining notes are on the crystal's structure and ground state.", "Nd is calculated as trivalent, with its 4f electrons held in the core, so their moment and levels are left out. Its PAW file is pslibrary's, regenerated with an added f projector that was set by agreement with VASP.", "The gap in r²SCAN+rVV10 is usually too narrow, but the 4f levels that are left out, above all Pr's and Tb's, can really lie inside a wide gap, and make the real one narrower still."], "values": {"infrared_active_lines": 8, "strongest_line_cm-1": 132, "its_intensity_km_per_mol": 207, "total_intensity_km_per_mol": 480, "highest_polar_longitudinal_frequency_cm-1": 197, "lines": [{"frequency_cm-1": 55, "symmetry": "Ag", "relative_intensity": null, "raman_active": true, "kinetic_energy": "Nd 58%, Br 42%"}, {"frequency_cm-1": 65, "symmetry": "B1g", "relative_intensity": null, "raman_active": true, "kinetic_energy": "Nd 62%, Br 38%"}, {"frequency_cm-1": 70, "symmetry": "B3g", "relative_intensity": null, "raman_active": true, "kinetic_energy": "Br 95%"}, {"frequency_cm-1": 79, "symmetry": "B1u (∥ c)", "relative_intensity": 1, "raman_active": false, "kinetic_energy": "Br 100%"}, {"frequency_cm-1": 88, "symmetry": "Au", "relative_intensity": null, "raman_active": false, "kinetic_energy": "Br 100%"}, {"frequency_cm-1": 93, "symmetry": "B1u (∥ c)", "relative_intensity": 28, "raman_active": false, "kinetic_energy": "Br 66%, Nd 34%"}, {"frequency_cm-1": 93, "symmetry": "B3g", "relative_intensity": null, "raman_active": true, "kinetic_energy": "Br 59%, Nd 41%"}, {"frequency_cm-1": 111, "symmetry": "B1g", "relative_intensity": null, "raman_active": true, "kinetic_energy": "Br 100%"}, {"frequency_cm-1": 115, "symmetry": "B3g", "relative_intensity": null, "raman_active": true, "kinetic_energy": "Br 100%"}, {"frequency_cm-1": 117, "symmetry": "B2g", "relative_intensity": null, "raman_active": true, "kinetic_energy": "Br 100%"}, {"frequency_cm-1": 120, "symmetry": "B3u (∥ a)", "relative_intensity": 12, "raman_active": false, "kinetic_energy": "Br 90%"}, {"frequency_cm-1": 124, "symmetry": "B2u (∥ b)", "relative_intensity": 2, "raman_active": false, "kinetic_energy": "Br 89%"}, {"frequency_cm-1": 132, "symmetry": "B3u (∥ a)", "relative_intensity": 100, "raman_active": false, "kinetic_energy": "Nd 52%, Br 48%", "motion": "stretches Nd–Br"}, {"frequency_cm-1": 136, "symmetry": "Ag", "relative_intensity": null, "raman_active": true, "kinetic_energy": "Br 88%"}, {"frequency_cm-1": 142, "symmetry": "B1g", "relative_intensity": null, "raman_active": true, "kinetic_energy": "Br 62%, Nd 38%", "motion": "stretches Nd–Br"}, {"frequency_cm-1": 146, "symmetry": "B1u (∥ c)", "relative_intensity": 54, "raman_active": false, "kinetic_energy": "Br 72%, Nd 28%", "motion": "stretches Nd–Br"}, {"frequency_cm-1": 155, "symmetry": "Ag", "relative_intensity": null, "raman_active": true, "kinetic_energy": "Br 99%"}, {"frequency_cm-1": 167, "symmetry": "B2u (∥ b)", "relative_intensity": 0, "raman_active": false, "kinetic_energy": "Br 100%"}, {"frequency_cm-1": 167, "symmetry": "B3g", "relative_intensity": null, "raman_active": true, "kinetic_energy": "Nd 54%, Br 46%", "motion": "stretches Nd–Br"}, {"frequency_cm-1": 169, "symmetry": "Ag", "relative_intensity": null, "raman_active": true, "kinetic_energy": "Br 71%, Nd 29%", "motion": "stretches Nd–Br"}, {"frequency_cm-1": 173, "symmetry": "B2u (∥ b)", "relative_intensity": 35, "raman_active": false, "kinetic_energy": "Nd 51%, Br 49%", "motion": "stretches Nd–Br"}]}, "structure": {"cell": {"a": 4.113, "b": 12.658, "c": 9.165}, "sites": [["Nd", "4c", 0, 0.2433, 0.25], ["Br", "4c", 0, 0.5801, 0.25], ["Br", "8f", 0, 0.1447, 0.5648]], "relaxed_in": "r²SCAN+rVV10", "starting_structure": "a calculated one from the Materials Project"}, "ground_state": {"method": "r²SCAN+rVV10", "program": "our DFT code", "energy_above_hull_meV_per_atom": 0, "magnetic_order_without_4f_moments": "none"}, "notes_on_the_results": {"notes": ["The Born charges, as means over directions and each element's atoms, are 3.70 for Nd and −1.23 for Br. A line's dipole needn't follow from the mean Born charges, since their principal values run from 2.61 to 4.60 for Nd and from −1.84 to −0.59 for Br."]}, "run_times": {"this_property": ["Our DFT code, r²SCAN+rVV10 finite-difference Γ-point phonons with their ground state (8 atoms, 48 k-points): 2.2 min on 16 vCPUs (AMD EPYC).", "Our DFT code, r²SCAN DFPT permittivity and Born charges with their ground state (8 atoms, 48 k-points, 192-point k-mesh for the field's response in a reduced basis, 320-point k-mesh for the sum of the electric susceptibility): 61 s on 16 vCPUs (AMD EPYC).", "Together these used 51 vCPU-minutes."]}}